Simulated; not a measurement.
{"material": "amorphous SiO₂/largely crystalline HfO₂ with an oxide layer of 50% Ba and 50% Nb", "family": "dipole layers between amorphous silica and largely crystalline hafnia", "design": {"dopant": "Ba", "codopant": "Nb", "share": 50}, "added_cations_1e14_per_cm2": {"Ba": 3.63, "Nb": 3.63}, "method": "Learned potentials made this structure. NEP89 quenched the two films, and PET-MAD relaxed them, and then, with every mass set to 25 u, melted the middle of the stack at 5000 K, held it at 3200 K for 4.5 ps, cooled it to 1400 K in 9 ps and then to 100 K, and relaxed it. r²SCAN at 500 eV (PAW, Γ point, dipole correction) then relaxed it for up to 12 steps, towards 0.12 eV/Å. Atoms tagged 0 stayed where the potentials put them, and those tagged 2 moved as one body. The undoped stacks' and crystalline oxides' values were calculated beforehand in the DFT code, with the same PAW files. A threshold shift is the vacuum step of a blank, which is the same stack with a layer of HfO₂, less this stack's.", "check_against_measurements": "This method missed its check: for six elements, differences between mean shifts were 0.32 V off, where 0.25 was allowed and predicting no change gives 0.44. That supports a large change's direction, and not its size. The other quantities are unchecked. No measured shift was compared for Ba. No measured shift was compared for Nb.", "limits": "There is no silicon channel, gate metal or fixed charge, and the layer was put at the interface by hand. The potentials have no explicit long-range electrostatics. PET-MAD's energies favour large dipoles more than r²SCAN's do, so it probably exaggerates differences between layers. The slab's free faces can set its gap. The melt's height is fixed by an assumed volume for each oxide, which the added thickness mostly repeats.", "note": "This is one small glass. Its step scatters from glass to glass by 0.6 to 1.2 V, depending on the layer, so only the mean of many is a prediction. A state's shares are as the DFT code divides it among the atoms, and another division would give other shares.", "zero_of_the_shifts": "The blank only adds HfO₂ to HfO₂, which should shift nothing, yet its vacuum step lies 0.26 ± 0.05 V from that of the stack with no layer, for an unknown cause. So the zero of these shifts is unsure by about that much, and those from the blank were mostly more negative than the measured ones.", "threshold_shift_of_all_cells_V": {"mean": -0.804, "standard_error": 0.074, "cells": 128, "mean_from_the_stack_with_no_layer": -0.539}, "r2SCAN": {"vacuum_step_hafnia_less_silica_eV": -1.735, "slab_gap_eV": 1.892, "highest_filled_state_shares": {"Si": 0.03, "O": 0.94, "Hf": 0.0, "Nb": 0.0, "Ba": 0.03}, "lowest_empty_state_shares": {"Si": 0.0, "O": 0.32, "Hf": 0.05, "Nb": 0.61, "Ba": 0.01}, "threshold_shift_V": -0.357, "largest_force_left_eV_per_angstrom": 0.087, "dopants": {"Ba": {"effective_coordination_number": 5.21, "oxygen_bond_angstrom": 2.7, "share_of_its_oxygens_on_Si": 0.35, "share_of_its_oxygens_on_Hf": 0.52}, "Nb": {"effective_coordination_number": 4.74, "oxygen_bond_angstrom": 1.929, "share_of_its_oxygens_on_Si": 0.11, "share_of_its_oxygens_on_Hf": 0.67}}, "Si_O_Si_bridges": 46, "oxygens_on_one_Si": 5, "O_O_bonds": 0}, "structure_from_the_learned_potentials": {"cell_angstrom": [10.5, 10.5, 30.0], "elements": "Si O Si Si Si O O O O Si O O Si O O O O O Si O O Si O O Si Si O Si O Si O O O O Si O O Si O Si O O O Si Si O Si Si Si O Si O O O Si O O O O O O O O Si O O O O O Si O O O Hf Hf Hf Hf Hf Hf O Hf O Hf O O O O O Hf Hf O O O O Hf O O O Hf O O O O O Hf O O O O Hf Hf Hf Hf O O O O O O O O Hf O Hf O O O Hf O O O O Hf O O O O Hf O Hf O O Hf O Nb O O O Ba O Ba O O O Nb O Ba Ba O O Nb O O O O Nb", "tags": "1111011000111011111000110010011000100100011110010011110001100100001101111212212111112121222112222111121212112122121122111121122111221122222212221111111111111111111111", "positions_angstrom": [[9.438, 8.547, 11.878], [8.19, 7.702, 12.571], [6.615, 7.81, 11.948], [2.696, 7.911, 9.46], [8.864, 7.868, 6.493], [9.888, 2.026, 11.915], [5.838, 9.004, 12.716], [5.533, 2.681, 6.83], [7.373, 4.471, 6.19], [2.384, 2.802, 9.046], [3.07, 9.089, 12.922], [9.276, 4.025, 10.452], [5.457, 4.789, 11.972], [10.433, 10.126, 8.721], [3.381, 9.395, 9.543], [8.617, 1.178, 9.878], [9.474, 7.974, 10.345], [3.162, 1.59, 9.815], [8.102, 7.516, 9.559], [9.747, 3.645, 5.541], [7.304, 3.575, 8.634], [9.928, 2.061, 5.921], [4.1, 5.003, 13.006], [9.028, 10.092, 11.966], [4.35, 5.27, 8.95], [6.373, 3.944, 7.341], [2.17, 7.562, 10.941], [0.784, 9.171, 7.709], [3.167, 4.187, 8.831], [3.252, 5.73, 14.152], [0.835, 4.149, 12.175], [6.188, 0.344, 5.812], [8.029, 0.079, 7.657], [1.421, 7.861, 8.394], [0.071, 3.297, 11.098], [2.064, 2.247, 7.582], [4.922, 0.519, 8.164], [5.565, 1.496, 11.976], [10.311, 8.581, 6.572], [8.949, 4.845, 6.323], [3.718, 6.763, 9.03], [2.12, 6.66, 13.446], [0.386, 8.41, 12.602], [8.486, 4.558, 9.173], [4.16, 0.331, 9.562], [1.906, 10.106, 7.026], [2.13, 1.106, 6.449], [8.632, 1.074, 11.492], [5.07, 1.144, 6.664], [5.334, 5.141, 7.682], [4.554, 9.616, 13.46], [4.606, 9.319, 15.06], [5.241, 0.465, 10.742], [7.855, 5.935, 9.711], [7.746, 10.481, 6.051], [3.649, 1.097, 5.866], [9.071, 6.394, 5.818], [5.105, 4.922, 10.335], [6.869, 4.361, 12.589], [9.815, 1.931, 7.55], [0.899, 1.515, 5.451], [4.724, 0.737, 13.243], [9.45, 4.824, 7.88], [9.256, 0.728, 8.489], [8.181, 7.773, 7.978], [7.981, 8.925, 5.611], [4.886, 2.933, 11.921], [7.196, 1.445, 12.131], [8.751, 1.072, 5.334], [1.954, 7.947, 12.481], [6.89, 8.235, 10.372], [1.004, 2.879, 9.857], [2.024, 9.005, 20.417], [7.026, 9.104, 24.237], [5.369, 7.362, 19.127], [8.776, 6.519, 23.138], [5.274, 1.268, 23.135], [3.509, 4.79, 20.474], [5.274, 6.517, 23.139], [5.431, 6.208, 17.379], [6.906, 4.648, 20.605], [4.088, 8.676, 17.873], [8.755, 2.15, 19.24], [10.438, 6.185, 19.053], [1.773, 10.398, 24.606], [5.335, 0.907, 21.033], [0.029, 5.111, 22.659], [3.734, 6.714, 15.408], [0.025, 9.106, 24.238], [1.774, 6.518, 23.142], [0.022, 10.36, 22.654], [1.728, 1.015, 21.001], [1.799, 3.684, 20.646], [3.523, 10.355, 22.651], [0.025, 3.854, 24.24], [7.026, 2.381, 22.848], [1.772, 2.704, 24.663], [3.246, 3.726, 18.48], [7.0, 4.866, 17.331], [5.057, 8.993, 20.355], [1.719, 6.221, 20.971], [8.776, 7.955, 24.665], [10.432, 3.438, 18.929], [5.274, 10.396, 24.608], [6.932, 10.106, 20.518], [0.026, 7.636, 22.848], [8.705, 3.669, 20.762], [1.55, 7.51, 17.177], [8.773, 10.397, 24.612], [3.586, 10.377, 20.56], [8.776, 1.268, 23.137], [3.525, 9.104, 24.236], [0.066, 10.14, 20.591], [1.775, 7.958, 24.666], [3.275, 0.914, 18.903], [2.095, 9.819, 15.9], [7.027, 10.354, 22.652], [3.524, 7.63, 22.85], [0.967, 4.892, 16.82], [5.296, 6.272, 20.882], [0.028, 0.876, 19.035], [3.76, 4.973, 16.969], [0.024, 2.388, 22.845], [1.749, 2.242, 19.106], [7.306, 0.697, 18.917], [7.026, 7.631, 22.849], [8.772, 5.146, 24.609], [1.654, 7.403, 19.289], [10.435, 8.671, 19.137], [8.843, 6.287, 20.997], [5.275, 2.704, 24.662], [3.521, 5.103, 22.656], [10.482, 4.757, 20.539], [10.203, 6.98, 15.01], [7.022, 5.105, 22.654], [3.524, 2.381, 22.848], [5.273, 5.145, 24.612], [3.524, 3.852, 24.239], [8.776, 2.705, 24.665], [1.772, 1.27, 23.134], [7.098, 8.484, 19.082], [5.275, 7.955, 24.662], [7.025, 3.852, 24.237], [1.775, 5.147, 24.619], [10.314, 6.436, 16.667], [1.363, 2.097, 17.051], [2.91, 4.468, 15.148], [5.402, 3.877, 16.539], [5.313, 1.515, 17.573], [5.753, 6.521, 12.129], [9.039, 5.013, 13.371], [7.234, 6.01, 19.074], [10.456, 2.977, 14.773], [8.818, 0.969, 21.001], [8.784, 7.559, 19.474], [8.745, 8.952, 20.834], [2.462, 2.592, 13.378], [10.229, 10.104, 16.732], [8.831, 4.924, 16.457], [5.169, 3.732, 20.583], [3.26, 8.512, 16.235], [7.146, 3.471, 18.72], [3.416, 6.276, 18.952], [8.939, 7.562, 17.454], [8.991, 2.083, 17.124], [10.444, 3.218, 16.538]]}, "structure_after_r2SCAN": {"cell_angstrom": [10.5, 10.5, 30.0], "elements": "Si O Si Si Si O O O O Si O O Si O O O O O Si O O Si O O Si Si O Si O Si O O O O Si O O Si O Si O O O Si Si O Si Si Si O Si O O O Si O O O O O O O O Si O O O O O Si O O O Hf Hf Hf Hf Hf Hf O Hf O Hf O O O O O Hf Hf O O O O Hf O O O Hf O O O O O Hf O O O O Hf Hf Hf Hf O O O O O O O O Hf O Hf O O O Hf O O O O Hf O O O O Hf O Hf O O Hf O Nb O O O Ba O Ba O O O Nb O Ba Ba O O Nb O O O O Nb", "tags": "1111011000111011111000110010011000100100011110010011110001100100001101111212212111112121222112222111121212112122121122111121122111221122222212221111111111111111111111", "positions_angstrom": [[9.443, 8.552, 11.869], [8.197, 7.71, 12.571], [6.624, 7.815, 11.947], [2.696, 7.911, 9.451], [8.864, 7.868, 6.493], [9.884, 2.038, 11.913], [5.851, 8.996, 12.742], [5.533, 2.681, 6.83], [7.373, 4.471, 6.19], [2.384, 2.802, 9.046], [3.077, 9.083, 12.901], [9.269, 4.024, 10.445], [5.468, 4.794, 11.964], [10.433, 10.126, 8.721], [3.373, 9.398, 9.545], [8.618, 1.172, 9.881], [9.469, 7.983, 10.339], [3.159, 1.589, 9.819], [8.099, 7.519, 9.556], [9.747, 3.645, 5.541], [7.304, 3.575, 8.634], [9.928, 2.061, 5.921], [4.113, 5.009, 12.997], [9.041, 10.1, 11.985], [4.35, 5.27, 8.95], [6.373, 3.944, 7.341], [2.171, 7.549, 10.928], [0.784, 9.171, 7.709], [3.167, 4.187, 8.831], [3.25, 5.731, 14.134], [0.818, 4.171, 12.173], [6.188, 0.344, 5.812], [8.029, 0.079, 7.657], [1.421, 7.861, 8.394], [0.065, 3.31, 11.094], [2.064, 2.247, 7.582], [4.922, 0.519, 8.164], [5.567, 1.49, 11.97], [10.311, 8.581, 6.572], [8.949, 4.845, 6.323], [3.718, 6.763, 9.03], [2.122, 6.656, 13.419], [0.399, 8.422, 12.578], [8.482, 4.563, 9.169], [4.158, 0.33, 9.559], [1.906, 10.106, 7.026], [2.13, 1.106, 6.449], [8.636, 1.077, 11.492], [5.07, 1.144, 6.664], [5.334, 5.141, 7.682], [4.551, 9.61, 13.457], [4.58, 9.318, 15.055], [5.24, 0.456, 10.742], [7.853, 5.94, 9.714], [7.746, 10.481, 6.051], [3.649, 1.097, 5.866], [9.071, 6.394, 5.818], [5.105, 4.918, 10.334], [6.873, 4.359, 12.588], [9.815, 1.931, 7.55], [0.899, 1.515, 5.451], [4.726, 0.73, 13.235], [9.45, 4.824, 7.88], [9.256, 0.728, 8.489], [8.181, 7.773, 7.978], [7.981, 8.925, 5.611], [4.887, 2.926, 11.915], [7.197, 1.434, 12.137], [8.751, 1.072, 5.334], [1.96, 7.944, 12.459], [6.892, 8.245, 10.374], [1.009, 2.887, 9.867], [2.007, 8.979, 20.382], [7.01, 9.062, 24.205], [5.351, 7.343, 19.095], [8.76, 6.478, 23.106], [5.257, 1.226, 23.104], [3.496, 4.762, 20.44], [5.257, 6.476, 23.107], [5.409, 6.191, 17.349], [6.899, 4.635, 20.56], [4.036, 8.659, 17.874], [8.744, 2.132, 19.211], [10.428, 6.164, 19.023], [1.756, 10.357, 24.574], [5.316, 0.878, 20.996], [0.012, 5.069, 22.627], [3.712, 6.717, 15.394], [0.009, 9.065, 24.206], [1.757, 6.476, 23.11], [0.005, 10.319, 22.622], [1.711, 0.988, 20.972], [1.789, 3.658, 20.625], [3.506, 10.314, 22.62], [0.008, 3.813, 24.208], [7.009, 2.339, 22.816], [1.756, 2.663, 24.631], [3.244, 3.698, 18.46], [6.981, 4.853, 17.278], [5.042, 8.968, 20.322], [1.7, 6.197, 20.941], [8.759, 7.914, 24.633], [10.424, 3.419, 18.908], [5.257, 10.355, 24.576], [6.918, 10.08, 20.485], [0.009, 7.595, 22.816], [8.688, 3.646, 20.73], [1.529, 7.495, 17.151], [8.756, 10.355, 24.58], [3.568, 10.343, 20.53], [8.759, 1.227, 23.105], [3.508, 9.062, 24.204], [0.052, 10.116, 20.557], [1.758, 7.916, 24.634], [3.256, 0.89, 18.879], [2.051, 9.801, 15.88], [7.01, 10.312, 22.62], [3.507, 7.589, 22.818], [0.96, 4.882, 16.803], [5.286, 6.249, 20.846], [0.011, 0.851, 19.006], [3.742, 4.959, 16.946], [0.008, 2.347, 22.813], [1.738, 2.217, 19.08], [7.304, 0.675, 18.893], [7.009, 7.589, 22.817], [8.755, 5.105, 24.577], [1.64, 7.378, 19.26], [10.417, 8.644, 19.122], [8.814, 6.253, 20.963], [5.258, 2.663, 24.63], [3.504, 5.062, 22.624], [10.472, 4.73, 20.504], [10.19, 6.951, 14.974], [7.006, 5.063, 22.622], [3.507, 2.34, 22.816], [5.256, 5.104, 24.58], [3.507, 3.811, 24.207], [8.76, 2.664, 24.633], [1.755, 1.228, 23.102], [7.077, 8.467, 19.056], [5.258, 7.914, 24.63], [7.008, 3.811, 24.205], [1.758, 5.106, 24.587], [10.304, 6.422, 16.635], [1.35, 2.082, 17.03], [2.902, 4.463, 15.117], [5.379, 3.867, 16.5], [5.296, 1.546, 17.593], [5.762, 6.526, 12.115], [9.038, 4.99, 13.384], [7.225, 5.996, 19.02], [10.46, 2.959, 14.748], [8.807, 0.945, 20.973], [8.764, 7.537, 19.444], [8.727, 8.926, 20.812], [2.495, 2.611, 13.317], [10.167, 10.107, 16.692], [8.832, 4.898, 16.44], [5.161, 3.717, 20.561], [3.227, 8.511, 16.224], [7.132, 3.464, 18.672], [3.392, 6.244, 18.919], [8.936, 7.549, 17.426], [8.982, 2.068, 17.099], [10.435, 3.206, 16.509]]}, "run_times": ["melt and quench of 2 cells with the learned potential PET-MAD, 64 runs (166 atoms): 2,887 to 5,037 s each on 4 vCPUs (AMD EPYC, Intel Xeon).", "r²SCAN relaxation, 128 runs (166 atoms): 111 to 1,310 s each on 16 vCPUs (AMD EPYC, Intel Xeon).", "HSE06 single point, 4 runs (166 atoms): 377 to 458 s each on 16 vCPUs (AMD EPYC)."]}